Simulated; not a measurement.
{"formula": "HfMn11B", "space_group": "P1", "property": "relaxed structure and formation energy", "method": {"name": "r²SCAN", "program": "dft", "known_error": "On magnetic metals in our tests, it missed measured formation enthalpies by 0.08 eV per atom and volumes by 2% on average. Its competing phases and elements may have used any of our builds. Put on one zero, their energies agreed within 0.13 meV per atom in nine of ten, but about one magnetic run in fifty ended in another state."}, "notes": ["A learned potential took the relaxation's first steps, and DFT finished it. No distortion of lower symmetry was looked for, except any that an order of spins or orbitals brings, so the crystal may be unstable against one.", "The values with spin–orbit coupling rest on a further run, with no atom moved and the spins started along c. All the others leave it out.", "The hull is built from a list of measured and predicted phases of these elements, in the same method. Most of those were relaxed by a learned potential and then loosely by DFT, which in a few left the potential's cell as it was.", "In our tests the cohesive energies of 22 transition metals missed by 0.4 eV per atom on average, and a compound carries its elements' errors in proportion.", "The states at the Fermi level are averaged over about 0.1 eV.", "A label such as Mn1 counts that element's sites, in the structure's order.", "Our list of phases has no other structure of this formula, so none was compared.", "A non-collinear magnetic order, of which none was calculated, may be lower.", "r²SCAN can give a metal moments that are too large, or that the real one lacks, and can choose the wrong order.", "r²SCAN's large moments on Mn made several metals' volumes over 5% too large in our tests."], "caution": "Some of these results are doubtful; see the notes after them.", "structure": {"cell": {"a": 4.722, "b": 6.408, "c": 6.443, "alpha": 82.93, "beta": 70.03, "gamma": 70.99}, "sites": [["Hf", "1a", 0, 0, 0], ["Mn", "1a", 0.008, 0.9583, 0.4817], ["Mn", "1a", 0.0138, 0.3315, 0.6409], ["Mn", "1a", 0.0331, 0.6065, 0.3411], ["Mn", "1a", 0.0606, 0.4453, 0.9834], ["Mn", "1a", 0.3296, 0.1943, 0.2082], ["Mn", "1a", 0.3845, 0.6053, 0.66], ["Mn", "1a", 0.4977, 0.9684, 0.4959], ["Mn", "1a", 0.5279, 0.7377, 0.1901], ["Mn", "1a", 0.536, 0.1768, 0.7877], ["Mn", "1a", 0.6817, 0.3304, 0.3496], ["Mn", "1a", 0.7353, 0.7395, 0.7929], ["B", "1a", 0.62, 0.4048, 0.9832]], "relaxed_in": "r²SCAN", "before_relaxation": {"source": "a calculated one from the Alexandria database", "space_group": "C2/m", "cell": {"a": 4.452, "b": 11.233, "c": 6.202, "beta": 110.13}, "sites": [["Hf", "2a", 0, 0, 0], ["Mn", "2c", 0, 0, 0.5], ["Mn", "4e", 0.25, 0.25, 0], ["Mn", "8j", 0.0984, 0.3942, 0.2259], ["Mn", "8j", 0.1931, 0.1769, 0.3628], ["B", "2d", 0, 0.5, 0.5]]}}, "values": {"formation_energy_eV_per_atom": 0.017, "energy_above_hull_meV_per_atom": 162, "cohesive_energy_eV_per_atom": 3.68, "band_gap_eV": 0.0, "states_at_fermi_level_per_eV_per_atom": 0.64, "unenhanced_sommerfeld_coefficient_mJ_per_K2_per_mol_of_atoms": 1.51, "density_g_per_cm3": 7.61, "volume_Å3_per_atom": 13.33, "magnetic_order": "ferrimagnetic", "kind_of_order_is_decided_in_this_method": false, "net_moment_μB_per_formula_unit": 3.37, "formation_energy_with_spin_orbit_eV_per_atom": 0.016, "band_gap_with_spin_orbit_eV": 0.0, "states_at_fermi_level_with_spin_orbit_per_eV_per_atom": 0.64, "dimensions_of_bonding": 3, "is_polar": true, "nearest_neighbours_Å": {"Mn–B": 2.18, "Mn–Mn": 2.36, "Hf–B": 2.64}, "neighbours": {"Hf": "1 B at 2.64 Å and 17 Mn at 2.83 to 3.37 Å", "Mn1 and Mn7": "10 Mn at 2.36 to 2.79 Å and 2 Hf at 3.09 to 3.37 Å [icosahedron]", "Mn2 and Mn10": "1 B at 2.33 to 2.45 Å, 12 Mn at 2.45 to 3.07 Å and 1 Hf at 2.93 to 2.94 Å", "Mn3 and Mn6": "12 Mn at 2.45 to 3.05 Å, 1 B at 2.69 to 2.95 Å and 1 Hf at 3.14 to 3.19 Å", "Mn4": "2 B at 2.18 and 2.57 Å, 8 Mn at 2.38 to 2.62 Å and 1 Hf at 2.95 Å", "Mn5, Mn9 and Mn11": "1 B at 2.25 to 2.46 Å, 9 Mn at 2.38 to 2.87 Å and 2 Hf at 2.83 to 3.20 Å", "Mn8": "9 Mn at 2.41 to 2.95 Å, 1 B at 2.49 Å and 2 Hf at 3.06 Å", "B": "10 Mn at 2.18 to 2.95 Å and 1 Hf at 2.64 Å"}, "lowest_mixture_of_other_formulas": [{"formula": "Mn", "share_of_atoms": 0.769}, {"formula": "HfB2", "space_group": "P6/mmm", "share_of_atoms": 0.115, "formation_energy_eV_per_atom": -1.07, "structure_is_from": "the Materials Project"}, {"formula": "HfMn2", "space_group": "P6_3/mmc", "share_of_atoms": 0.115, "formation_energy_eV_per_atom": -0.192, "structure_is_from": "the Materials Project"}], "energy_above_that_mixture_meV_per_atom": 162}, "notes_on_the_results": {"notes": ["The crystal's relaxation moved far from the starting structure.", "The crystal's relaxation began in space group C2/m with 13 atoms in the primitive cell, and didn't keep that symmetry.", "The formation energy is relative to hcp Hf, antiferromagnetic δ-Mn (lower in r²SCAN than its usual form) and α-rhombohedral B.", "The magnetic order is undecided, since the lowest states are too close to rank with confidence."]}, "run_times": {"relaxation_and_ground_state": ["The learned potential PET-OMat, first guess at the structure, which DFT may not use (13 atoms): 8 s on 4 vCPUs (Intel Xeon).", "r²SCAN single point, with its SCF unconverged (13 atoms, 80 k-points, spin-polarised): 3.9 min on 4 vCPUs (Intel Xeon).", "r²SCAN single point, 4 runs (13 atoms, spin-polarised): from 36 s (320 k-points, light settings) to 2.8 min (80 k-points) on 16 vCPUs, summing to 5.4 min.", "r²SCAN single point (13 atoms, 375 k-points, spin-polarised, light settings): 2.7 min on 32 vCPUs (Intel Xeon).", "r²SCAN relaxation, 12 runs (spin-polarised): from 29 s (13 atoms, 240 k-points, 5 steps) to 7.3 min (26 atoms, 108 k-points, 14 steps) on 16 vCPUs (Intel Xeon), summing to 34 min.", "r²SCAN single point, 110 runs (spin-polarised): from 13 s (13 atoms, 288 k-points, light settings) to 5.3 min (26 atoms, 280 k-points) on 16 vCPUs (Intel Xeon), summing to 85 min.", "r²SCAN single point with band energies, 2 runs (13 atoms, 540 k-points, bands at 329 k-points, spin-polarised): 2.3 to 3.1 min each on 16 vCPUs.", "r²SCAN single point with density of states (13 atoms, 126 k-points, 1,008-point k-mesh for the density of states, spin-polarised): 78 s on 16 vCPUs (Intel Xeon).", "r²SCAN+SOC single point with density of states (13 atoms, 126 k-points, 1,008-point k-mesh for the density of states): 7.0 min on 16 vCPUs (Intel Xeon).", "Together these used 39 vCPU-hours."]}}